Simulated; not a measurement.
{"formula": "BaSr2PtO6", "space_group": "P2_1/c", "property": "lattice thermal conductivity", "of": {"temperature_K": 300}, "method": {"name": "harmonic phonons by finite displacements in r²SCAN", "program": "Our DFT code for the forces and phonopy 4.13 for the interpolation, with our own scripts for the force constants and sums", "known_error": "In our tests of r²SCAN, 11 of 136 crystals with a measured structure had an imaginary mode, and in 7 crystals whose lowest mode was at 20i to 73i cm⁻¹, VASP's lay within 9 cm⁻¹ of it."}, "notes": ["The electrons are smeared by 0.15 eV, which weakens any anomaly that comes from the Fermi surface.", "The k-points can move a metal's low modes far: in our tests a denser mesh raised one by half in one metal, and made a large imaginary one real in another.", "The spectrum is that of this magnetic state, and weak moments that the real metal lacks could hide an instability.", "Wavevectors q are in the reciprocal axes of the conventional cell.", "The values leave out spin–orbit coupling.", "The remaining notes are on the crystal's structure and ground state.", "Without a U, r²SCAN can turn an insulating oxide or halide with moments into a metal.", "The magnetic orders were compared without spin–orbit coupling, which is strong on Pt, and can change which is lowest.", "r²SCAN can give a metal moments that are too large, or that the real one lacks, and can choose the wrong order."], "caution": "Some of these results are doubtful; see the notes after them.", "structure": {"cell": {"a": 5.852, "b": 6.317, "c": 10.254, "beta": 124.08}, "sites": [["Ba", "2a", 0, 0, 0], ["Sr", "4e", 0.2206, 0.0502, 0.7352], ["Pt", "2d", 0.5, 0, 0.5], ["O", "4e", 0.1855, 0.1632, 0.4631], ["O", "4e", 0.2622, 0.7488, 0.414], ["O", "4e", 0.4046, 0.0779, 0.2895]], "relaxed_in": "r²SCAN", "starting_structure": "a calculated one from the Alexandria database"}, "values": {"conductivity_W_per_m_K": null}, "ground_state": {"method": "r²SCAN", "program": "our DFT code", "energy_above_hull_meV_per_atom": 110, "magnetic_order": "ferromagnetic"}, "notes_on_the_results": {"notes": ["No conductivity was calculated, since the Boltzmann equation needs every phonon to be real.", "The imaginary modes weren't calculated again with more k-points, although too few can make one where the bands are steep.", "There are imaginary modes at 3 of the 8 wavevectors that were calculated. The lowest calculated mode is 81i cm⁻¹ at q = (1/2, 0, 0). It has 43% of its kinetic energy on O, 38% on Ba and 19% on Sr. O moves furthest. So in r²SCAN the crystal would distort at 0 K, but that functional can invent such a mode in a magnetic metal. In our test it gave a stable ferromagnet (hcp Co) a mode of about 250i cm⁻¹ in two codes, where PBEsol has a real one at 266 cm⁻¹.", "The remaining notes are on the crystal's structure and ground state.", "Spin–orbit coupling takes the ground state's density of states at the Fermi level from 0.46 to 0.23 per eV per atom.", "By the formula's charges, its Pt has four 5d electrons, and in an octahedron spin–orbit coupling usually leaves such an ion with no moment (J = 0). So the real crystal may well have no moments on Pt, and no order of them. In our tests K₂OsBr₆ and Ba₂YIrO₆ kept their moments even with the coupling, though both are really non-magnetic (Warzanowski et al., doi:10.1103/PhysRevB.108.125120, 2023; and Hammerath et al., arXiv:1707.06027, 2017)."]}, "run_times": {"this_property": ["Our DFT code, r²SCAN single point, 146 runs (spin-polarised): from 35 s (20 atoms, 192 k-points) to 5.0 min (40 atoms, 96 k-points) on 16 vCPUs, summing to 5.6 h.", "phonopy, phonon spectrum and thermal properties from given force constants (20 atoms): 2 s on 4 vCPUs (AMD EPYC).", "phonopy, phonon density of states from given force constants (20 atoms): 1 s on 4 vCPUs (AMD EPYC).", "Together these used 89 vCPU-hours."]}}